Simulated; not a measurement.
{"formula": "AgPtIrO6", "space_group": "P-31c", "property": "orbital make-up of the electronic states", "method": {"name": "r²SCAN, with Löwdin's projections of the states", "program": "our DFT code", "known_error": "In our tests on 61 crystals, our DFT code and VASP agreed within 0.05 eV on a centre and 1 point on a share nine times in ten, but another choice of orbitals often changes a share by 10 to 60% of itself, and typically moves a centre by 0.1 eV, or by 0.3 for an early metal's d and 0.7 for a metal's p."}, "notes": ["Our DFT code projects the states on free atoms' orbitals, made orthogonal by Löwdin's method, and our own script averages over energy, so counts and shares are approximate.", "A shell's centre is the mean energy of the middle 80% of its filled states, over all its element's atoms, and its marks are the means around their 10% and 90% points. Its count includes its share of the bonds, so a formally empty shell has one too.", "What a shell has below the lowest energy that is counted, as in the 2s bands of N, O and F, is left out, so its count can be short.", "Energies are from the Fermi level, and states are counted down to −12 eV. A shell may have gaps between its marks, so its centre is a mean and needn't be a level. Weight in a distant band can pull a mark far out, and the centre too.", "Densities of states are of both spins, and are converged to about 5%, except beside narrow peaks and in dips. Those at the Fermi level are averaged over about 0.1 eV, so beside a steep edge they take in its tail.", "The rest of the states lies in shells that aren't named, such as most elements' outer s, or in no orbital, as between the atoms. Most metals' empty p shells aren't projected on, so their neighbours' counts and shares take in part of that weight.", "These states are calculated without spin–orbit coupling, which would split Ir 5d and Pt 5d.", "The remaining notes are on the crystal's structure and ground state.", "Without a U, r²SCAN can turn an insulating oxide or halide with moments into a metal.", "The magnetic orders were compared without spin–orbit coupling, which is strong on Ir, and can change which is lowest.", "r²SCAN can give a metal moments that are too large, or that the real one lacks, and can choose the wrong order."], "caution": "The crystal's structure or ground state is in some doubt; see the notes after the results.", "values": {"filled_shells": {"Ag 4d": {"electrons_per_atom": 9.5, "centre_eV": -2.78, "lower_mark_eV": -4.8, "upper_mark_eV": -1.0}, "Pt 5d": {"electrons_per_atom": 7.5, "centre_eV": -4.49, "lower_mark_eV": -7.6, "upper_mark_eV": -0.8}, "Ir 5d": {"electrons_per_atom": 6.2, "centre_eV": -4.89, "lower_mark_eV": -7.7, "upper_mark_eV": -0.7}, "O 2p": {"electrons_per_atom": 4.8, "centre_eV": -4.15, "lower_mark_eV": -7.3, "upper_mark_eV": -1.0}}, "states_at_the_fermi_level_per_eV_per_atom": 0.34, "mean_states_per_eV_per_atom_in_ranges_from_the_fermi_level": {"−1.5 to 0 eV": 0.67, "−0.3 to 0 eV": 0.4, "0 to 0.3 eV": 0.33, "0 to 1.5 eV": 0.3}, "shares_at_the_fermi_level_percent": {"O 2p": 50, "Ir 5d": 18, "Ag 4d": 16, "Pt 5d": 12, "the rest": 4}, "states_at_the_fermi_level_per_eV_per_atom_of_its_element": {"Ag 4d": 0.47, "Pt 5d": 0.38, "Ir 5d": 0.55, "O 2p": 0.25}}, "structure": {"cell": {"a": 5.219, "c": 9.214}, "sites": [["Ag", "2b", 0, 0, 0], ["Pt", "2c", "1/3", "2/3", 0.25], ["Ir", "2d", "2/3", "1/3", 0.25], ["O", "12i", 0.0076, 0.3733, 0.6358]], "relaxed_in": "r²SCAN", "starting_structure": "a calculated one from the Alexandria database"}, "ground_state": {"method": "r²SCAN", "program": "our DFT code", "energy_above_hull_meV_per_atom": 62, "magnetic_order": "antiferromagnetic", "kind_of_order_is_decided_in_this_method": false}, "notes_on_the_results": {"notes": ["Within 1.5 eV of the Fermi level the density of states, per eV and atom and averaged over about 0.1 eV, is highest (0.84) at −0.45 eV. Within 1.5 eV of the Fermi level it is lowest (0.000) at the upper end of that range.", "The remaining notes are on the crystal's structure and ground state.", "The magnetic order is undecided, since the lowest states are too close to rank with confidence.", "In its magnetic order, a distortion strains the crystal by up to 1.4% and shifts atoms by up to 0.03 Å, which is averaged out in the structure that is given."]}, "run_times": {"this_property": ["Our DFT code, r²SCAN single point with density of states (36 atoms, 112 k-points, 728-point k-mesh for the density of states, spin-polarised): 4.3 min on 16 vCPUs (AMD EPYC)."]}}